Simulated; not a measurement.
{"formula": "Na3Np2PuS6", "space_group": "C2/m", "property": "effective masses", "method": {"name": "r²SCAN without spin–orbit coupling or phonons, as the bare bands' conductivity masses, averaged over each edge's carriers at 300 K", "program": "The DFT code and BoltzTraP2 26.3.1", "known_error": "We have no test on magnets or on f bands, whose masses depend strongly on the functional."}, "notes": ["A carrier's mass is the harmonic mean over directions.", "The distance to the next band is the least at one k-point, among the states within 0.1 eV of the edge.", "A density-of-states mass is that of one band with both spins which would hold as many carriers.", "The moments are held in their order, which a real crystal may have lost at 300 K. Another order, even of nearly the same energy, can halve or double a heavy mass.", "In reality an actinide's 5f bands are much changed by spin–orbit coupling and by correlation, which are left out, so the figures for any edge that is made of them are only a rough guide.", "Coordinates of k are in the reciprocal axes of the conventional cell.", "The remaining notes are on the crystal's structure and ground state.", "A partly filled 5f shell has several states in r²SCAN, and a calculation can end in one that is up to 0.1 eV per atom above the lowest, with another gap and another ranking of the magnetic orders.", "The ground state's moments on neptunium and plutonium are the spins alone, without the orbital moments that spin–orbit coupling brings. The real moments on neptunium and plutonium, and their order, may be quite different, or they may vanish.", "r²SCAN puts the filled 5f levels of neptunium and plutonium too high and the empty ones too low, so the real gap may be much wider than r²SCAN's.", "r²SCAN can choose the wrong magnetic order, or give one to a crystal that really has none."], "caution": "Some of these results are doubtful; see the notes after them.", "structure": {"cell": {"a": 7.096, "b": 12.257, "c": 7.016, "beta": 109.55}, "sites": [["Na", "2a", 0, 0, 0], ["Na", "4g", 0, 0.3339, 0], ["Np", "4h", 0, 0.1666, 0.5], ["Pu", "2d", 0, 0.5, 0.5], ["S", "4i", 0.2438, 0, 0.7315], ["S", "8j", 0.2448, 0.3336, 0.7325]], "relaxed_in": "r²SCAN", "starting_structure": "a calculated one from the Alexandria database"}, "values": {"electron_mass_mₑ": 2.7, "electron_masses_by_direction_mₑ": {"along b": 0.97, "at 3° from [101]": 13, "at 4° from [10−1]": 43}, "electron_density_of_states_mass_mₑ": 6.1, "effective_density_of_conduction_states_at_300_K_per_cm3": 3.8e+20, "conduction_bottom_at": "near k = (0, 0.67, 0)", "distance_to_the_next_conduction_band_of_its_spin_eV": 0.04, "distance_to_the_conduction_bottom_of_the_other_spin_eV": 0.81, "hole_mass_mₑ": 1.9, "hole_masses_by_direction_mₑ": {"at 2° from a": 0.89, "along b": 2.4, "at 2° from the normal to the ab plane": 17}, "hole_density_of_states_mass_mₑ": 2.0, "effective_density_of_valence_states_at_300_K_per_cm3": 7.1e+19, "valence_top_at": "Γ", "distance_to_the_next_valence_band_of_its_spin_eV": 0.12, "distance_to_the_valence_top_of_the_other_spin_eV": 2.19}, "ground_state": {"method": "r²SCAN", "program": "dft", "energy_above_hull_meV_per_atom": 0, "magnetic_order": "ferromagnetic", "kind_of_order_is_decided_in_this_method": false}, "notes_on_the_results": {"notes": ["HSE06 puts the conduction bottom at zone-boundary point k = (0, 1, 0), so the electrons' masses may differ from these.", "The gap of these bands, 0.52 eV, is well under HSE06's, 1.31, so their edges may be other states than the real ones, or have other shapes.", "The remaining notes are on the crystal's structure and ground state.", "The magnetic order is undecided, since the lowest states are too close to rank with confidence."]}, "run_times": {"this_property": ["r²SCAN single point with band energies, 7 runs (12 atoms, 160 k-points, spin-polarised): from 4.1 min (bands at 288 k-points) to 7.4 min (bands at 259 k-points) on 16 vCPUs (Intel Xeon), summing to 41 min.", "BoltzTraP2, band interpolation and Boltzmann transport (12 atoms, 8 bands, 703 irreducible k-points): 36 s on 4 vCPUs (AMD EPYC).", "Together these used 11 vCPU-hours."]}}